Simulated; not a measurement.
{"formula": "Y2Ni2In", "space_group": "P4/mbm", "property": "plasma frequency and Fermi velocity", "method": {"name": "r²SCAN", "program": "The DFT code and BoltzTraP2 26.3.1", "known_error": "In our tests on 28 metals, its plasma frequencies missed the measured ones by 13% in the median and were mostly too high, most of all in the magnets Fe and FeSn, at 1.7 and 2.6 times the measured."}, "notes": ["BoltzTraP2 interpolated the bands from 1755 irreducible k-points. The sums over the Fermi surface are at 300 K, without spin–orbit coupling. The plasma frequency is Drude's, unscreened. All electrons are taken to have one mean free path λ, which isn't calculated. Correlations that make electrons heavier are left out.", "The remaining notes are on the crystal's structure and ground state.", "A real form can lie above another if it is made at high pressure or temperature. DFT can also misrank two forms, as r²SCAN puts rutile above anatase, and hcp Co above bcc."], "structure": {"cell": {"a": 7.374, "c": 3.656}, "sites": [["Y", "4g", 0.1776, 0.6776, 0], ["Ni", "4h", 0.3833, 0.8833, 0.5], ["In", "2b", 0, 0, 0.5]], "relaxed_in": "r²SCAN", "starting_structure": "a calculated one from the Materials Project"}, "values": {"plasma_frequency_eV": 3.8, "rms_fermi_velocity_1e5_m_per_s": 4.18, "resistivity_times_mean_free_path_1e-16_ohm_m2": 15.7, "lowest_plasma_frequency_eV": 3.45, "highest_plasma_frequency_eV": 4.41, "resistivity_times_mean_free_path_along_best_axis_1e-16_ohm_m2": 12.6, "resistivity_times_mean_free_path_along_worst_axis_1e-16_ohm_m2": 17.8}, "ground_state": {"method": "r²SCAN", "program": "dft", "energy_above_hull_meV_per_atom": 34, "magnetic_order": "none"}, "notes_on_the_results": {"notes": ["The plasma frequency is 3.45 eV in the ab plane and 4.41 along c, with a root mean square of 3.80. On their own k-mesh, these sums have 0.63 states per eV and atom at the Fermi level.", "The resistivity times λ is 17.8 × 10⁻¹⁶ Ω m² in the ab plane and 12.6 along c, with a harmonic mean of 15.7.", "The remaining notes are on the crystal's structure and ground state.", "The crystal lies 34 meV per atom above another structure of this formula, one from the Materials Project in space group Cmmm."]}, "run_times": {"this_property": ["r²SCAN single point with band energies (10 atoms, 216 k-points, bands at 54 k-points): 17 s on 4 vCPUs (AMD EPYC).", "r²SCAN single point with band energies, 9 runs (10 atoms, 216 k-points): from 6 s (bands at 120 k-points) to 27 s (bands at 878 k-points) on 16 vCPUs (AMD EPYC), summing to 2.7 min.", "BoltzTraP2, band interpolation and Boltzmann transport, 5 runs (10 atoms): from 4 s (12 bands, 120 irreducible k-points) to 42 s (12 bands, 1,755 irreducible k-points) on 4 vCPUs, summing to 68 s.", "Together these used 48 vCPU-minutes."]}}